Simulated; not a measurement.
{"material": "amorphous SiO₂/largely crystalline HfO₂ with an oxide layer of Ta", "family": "dipole layers between amorphous silica and largely crystalline hafnia", "design": {"dopant": "Ta", "codopant": null, "share": 50}, "added_cations_1e14_per_cm2": {"Ta": 7.26}, "method": "Learned potentials made this structure. NEP89 quenched the two films, and PET-MAD relaxed them, and then, with every mass set to 25 u, melted the middle of the stack at 5000 K, held it at 3200 K for 4.5 ps, cooled it to 1400 K in 9 ps and then to 100 K, and relaxed it. r²SCAN at 500 eV (PAW, Γ point, dipole correction) then relaxed it for up to 12 steps, towards 0.12 eV/Å. Atoms tagged 0 stayed where the potentials put them, and those tagged 2 moved as one body. The undoped stacks' and crystalline oxides' values were calculated beforehand in the DFT code, with the same PAW files. A threshold shift is the vacuum step of a blank, which is the same stack with a layer of HfO₂, less this stack's.", "check_against_measurements": "This method missed its check: for six elements, differences between mean shifts were 0.32 V off, where 0.25 was allowed and predicting no change gives 0.44. That supports a large change's direction, and not its size. The other quantities are unchecked.", "limits": "There is no silicon channel, gate metal or fixed charge, and the layer was put at the interface by hand. The potentials have no explicit long-range electrostatics. PET-MAD's energies favour large dipoles more than r²SCAN's do, so it probably exaggerates differences between layers. The slab's free faces can set its gap. The melt's height is fixed by an assumed volume for each oxide, which the added thickness mostly repeats.", "note": "This is one small glass. Its step scatters from glass to glass by 0.6 to 1.2 V, depending on the layer, so only the mean of many is a prediction. A state's shares are as the DFT code divides it among the atoms, and another division would give other shares.", "zero_of_the_shifts": "The blank only adds HfO₂ to HfO₂, which should shift nothing, yet its vacuum step lies 0.26 ± 0.05 V from that of the stack with no layer, for an unknown cause. So the zero of these shifts is unsure by about that much, and those from the blank were mostly more negative than the measured ones. This layer's mean shift is negative from the blank and positive from the stack with no layer, so the calculation doesn't show which way it moves a threshold.", "threshold_shift_of_all_cells_V": {"mean": -0.119, "standard_error": 0.067, "cells": 127, "mean_from_the_stack_with_no_layer": 0.142}, "r2SCAN": {"vacuum_step_hafnia_less_silica_eV": -1.105, "slab_gap_eV": 3.482, "highest_filled_state_shares": {"Si": 0.0, "O": 0.95, "Hf": 0.05, "Ta": 0.0}, "lowest_empty_state_shares": {"Si": 0.01, "O": 0.34, "Hf": 0.03, "Ta": 0.63}, "threshold_shift_V": -0.808, "largest_force_left_eV_per_angstrom": 0.115, "dopants": {"Ta": {"effective_coordination_number": 4.97, "oxygen_bond_angstrom": 1.934, "share_of_its_oxygens_on_Si": 0.37, "share_of_its_oxygens_on_Hf": 0.37}}, "Si_O_Si_bridges": 41, "oxygens_on_one_Si": 14, "O_O_bonds": 0}, "structure_from_the_learned_potentials": {"cell_angstrom": [10.5, 10.5, 30.0], "elements": "Si Si O O O O Si Si O Si Si Si O O Si O O O O O Si Si Si O Si Si O O Si Si O Si O O O O O Si Si O O O O O O O O O O O Si O Si O O O Si O O O Si O O O O O O O O Si Si O O O O O O O O Hf Hf O Hf Hf O O Hf O O Hf Hf O O O Hf O O O O O O O Hf O O Hf Hf Hf Hf O O Hf Hf O O O Hf Hf O O O O O O Hf O O Hf Hf O O O O Hf O O Hf O O O Hf O Hf O Ta O O O O Ta O O O O Ta O O O O O Ta O Ta Ta O O O O O O Ta Ta", "tags": "0101000101110111110101010110000011101111000110111011010110100001100110101222221122222221122112121212111111122221122122211121221212122111112211111111111111111111111111111111", "positions_angstrom": [[0.085, 1.847, 6.386], [1.05, 8.154, 9.416], [5.733, 1.923, 9.048], [1.422, 3.333, 11.777], [9.48, 2.924, 5.754], [9.494, 8.159, 6.325], [8.336, 3.964, 6.381], [3.671, 10.109, 13.646], [6.788, 7.422, 6.096], [3.054, 3.29, 11.712], [6.972, 1.842, 10.011], [6.456, 0.443, 12.541], [6.843, 3.628, 5.807], [5.585, 5.63, 10.489], [5.025, 7.098, 11.023], [3.417, 2.42, 13.073], [3.573, 7.158, 11.764], [3.778, 0.655, 14.887], [8.656, 5.58, 6.277], [4.377, 3.394, 15.949], [0.212, 9.227, 6.677], [0.057, 2.518, 11.474], [4.4, 2.756, 8.653], [9.329, 2.586, 12.543], [8.275, 7.118, 6.757], [8.784, 7.144, 9.856], [1.375, 9.031, 10.725], [4.267, 8.167, 5.314], [3.259, 9.254, 6.064], [3.869, 7.798, 8.433], [1.657, 8.867, 5.953], [5.261, 3.991, 6.068], [0.467, 0.949, 11.33], [6.07, 7.488, 12.182], [3.298, 7.728, 19.164], [4.216, 2.88, 5.442], [2.22, 10.209, 12.906], [0.815, 0.786, 17.194], [8.647, 8.742, 12.532], [3.643, 3.016, 10.165], [1.594, 2.156, 5.836], [10.28, 0.24, 6.19], [2.362, 7.375, 8.86], [4.842, 8.017, 9.71], [1.914, 1.668, 16.403], [8.092, 7.309, 8.378], [8.372, 1.498, 9.306], [4.954, 10.374, 12.709], [7.082, 3.347, 10.615], [3.715, 9.208, 7.635], [6.964, 4.907, 10.958], [8.486, 8.333, 10.935], [5.203, 6.975, 5.993], [7.056, 4.855, 12.593], [8.313, 3.641, 7.962], [10.175, 9.318, 12.724], [0.926, 10.004, 11.934], [0.012, 2.103, 7.987], [10.398, 7.045, 9.691], [4.516, 6.73, 7.433], [3.172, 1.799, 6.113], [5.078, 5.465, 5.368], [3.427, 1.845, 7.724], [3.575, 4.728, 12.178], [10.012, 3.325, 10.168], [3.462, 0.288, 5.557], [4.916, 3.97, 7.68], [8.254, 1.22, 18.79], [6.685, 0.612, 10.97], [9.313, 2.744, 8.855], [3.323, 6.104, 12.97], [0.502, 9.185, 8.295], [7.298, 9.959, 16.715], [4.388, 4.273, 22.873], [1.911, 2.517, 24.631], [4.72, 6.022, 24.685], [9.97, 2.515, 24.685], [1.911, 6.02, 24.632], [5.766, 2.563, 20.792], [6.642, 6.529, 13.82], [3.277, 9.519, 23.158], [7.16, 9.521, 24.629], [5.865, 7.768, 24.259], [0.614, 4.265, 24.26], [4.388, 0.77, 22.874], [1.86, 7.77, 22.672], [0.613, 7.766, 24.259], [8.261, 6.043, 21.05], [8.432, 7.522, 18.926], [0.616, 0.766, 24.261], [8.528, 9.518, 23.158], [9.427, 4.648, 14.015], [5.8, 6.12, 20.408], [9.64, 0.767, 22.873], [4.315, 2.431, 19.41], [7.11, 7.766, 22.672], [6.795, 2.765, 17.056], [1.911, 9.518, 24.631], [8.207, 9.583, 20.99], [7.162, 6.021, 24.632], [8.339, 4.252, 19.203], [3.078, 9.524, 21.0], [6.86, 4.314, 20.55], [9.238, 8.111, 16.508], [5.592, 0.814, 18.945], [1.731, 7.829, 20.552], [1.695, 4.243, 20.591], [3.276, 6.022, 23.158], [5.863, 0.768, 24.26], [4.719, 9.518, 24.685], [7.158, 2.518, 24.63], [4.384, 9.575, 19.168], [9.598, 5.911, 19.494], [9.971, 6.016, 24.683], [1.86, 4.269, 22.675], [3.068, 4.162, 19.06], [8.527, 2.516, 23.159], [8.527, 6.017, 23.158], [4.717, 2.522, 24.686], [5.723, 9.494, 20.722], [3.06, 2.508, 21.012], [0.624, 9.452, 20.416], [9.638, 4.264, 22.874], [8.277, 2.461, 21.051], [3.277, 2.521, 23.158], [7.11, 0.768, 22.674], [0.527, 2.461, 20.948], [5.862, 4.27, 24.261], [9.644, 2.614, 19.533], [7.108, 4.27, 22.675], [5.538, 4.162, 18.77], [1.86, 0.771, 22.673], [9.638, 7.768, 22.871], [7.083, 7.924, 20.507], [4.562, 5.99, 17.08], [3.048, 5.907, 20.979], [6.965, 0.724, 20.522], [0.294, 4.254, 19.063], [4.389, 7.77, 22.871], [9.97, 9.516, 24.684], [1.649, 0.641, 20.539], [0.516, 6.07, 20.881], [4.198, 5.877, 19.197], [2.25, 7.398, 16.094], [0.585, 7.837, 16.916], [0.181, 5.972, 16.172], [6.13, 8.258, 18.59], [8.379, 7.467, 13.501], [1.627, 3.692, 14.812], [7.942, 1.174, 16.871], [1.76, 6.204, 13.477], [6.627, 1.949, 13.156], [3.832, 8.661, 14.312], [8.235, 2.168, 15.155], [0.583, 5.175, 14.572], [9.81, 1.004, 16.614], [1.072, 9.675, 17.095], [7.614, 9.917, 13.024], [4.44, 6.202, 14.169], [7.218, 5.916, 17.21], [6.021, 4.472, 16.743], [0.63, 7.228, 18.648], [7.423, 7.906, 17.192], [7.943, 3.244, 13.712], [6.805, 4.585, 14.972], [4.245, 9.064, 17.078], [8.237, 5.73, 10.418], [0.594, 1.28, 18.737], [6.246, 7.619, 15.586], [3.11, 0.731, 19.073], [4.129, 7.684, 15.918], [3.116, 2.409, 15.04]]}, "structure_after_r2SCAN": {"cell_angstrom": [10.5, 10.5, 30.0], "elements": "Si Si O O O O Si Si O Si Si Si O O Si O O O O O Si Si Si O Si Si O O Si Si O Si O O O O O Si Si O O O O O O O O O O O Si O Si O O O Si O O O Si O O O O O O O O Si Si O O O O O O O O Hf Hf O Hf Hf O O Hf O O Hf Hf O O O Hf O O O O O O O Hf O O Hf Hf Hf Hf O O Hf Hf O O O Hf Hf O O O O O O Hf O O Hf Hf O O O O Hf O O Hf O O O Hf O Hf O Ta O O O O Ta O O O O Ta O O O O O Ta O Ta Ta O O O O O O Ta Ta", "tags": "0101000101110111110101010110000011101111000110111011010110100001100110101222221122222221122112121212111111122221122122211121221212122111112211111111111111111111111111111111", "positions_angstrom": [[0.085, 1.847, 6.386], [1.056, 8.149, 9.403], [5.733, 1.923, 9.048], [1.459, 3.328, 11.79], [9.48, 2.924, 5.754], [9.494, 8.159, 6.325], [8.336, 3.964, 6.381], [3.769, 10.043, 13.626], [6.788, 7.422, 6.096], [3.093, 3.275, 11.7], [6.993, 1.816, 9.98], [6.528, 0.394, 12.525], [6.843, 3.628, 5.807], [5.642, 5.599, 10.465], [5.099, 7.073, 10.994], [3.504, 2.366, 13.012], [3.667, 7.142, 11.767], [3.926, 0.609, 14.84], [8.656, 5.58, 6.277], [4.574, 3.347, 15.905], [0.212, 9.227, 6.677], [0.128, 2.474, 11.439], [4.4, 2.756, 8.653], [9.396, 2.476, 12.492], [8.275, 7.118, 6.757], [8.817, 7.125, 9.832], [1.429, 8.997, 10.714], [4.267, 8.167, 5.314], [3.259, 9.254, 6.064], [3.869, 7.798, 8.433], [1.657, 8.867, 5.953], [5.261, 3.991, 6.068], [0.606, 0.928, 11.289], [6.174, 7.44, 12.14], [3.648, 7.628, 19.121], [4.216, 2.88, 5.442], [2.307, 10.14, 12.906], [1.042, 0.692, 17.106], [8.739, 8.721, 12.497], [3.65, 3.024, 10.148], [1.594, 2.156, 5.836], [10.28, 0.24, 6.19], [2.362, 7.375, 8.86], [4.872, 7.999, 9.693], [2.103, 1.641, 16.347], [8.092, 7.309, 8.378], [8.387, 1.475, 9.266], [5.04, 10.287, 12.668], [7.132, 3.316, 10.584], [3.715, 9.208, 7.635], [7.024, 4.875, 10.927], [8.552, 8.324, 10.906], [5.203, 6.975, 5.993], [7.152, 4.801, 12.556], [8.313, 3.641, 7.962], [10.25, 9.326, 12.698], [1.018, 9.982, 11.919], [0.012, 2.103, 7.987], [10.425, 7.018, 9.655], [4.516, 6.73, 7.433], [3.172, 1.799, 6.113], [5.078, 5.465, 5.368], [3.427, 1.845, 7.724], [3.619, 4.705, 12.179], [10.048, 3.299, 10.16], [3.462, 0.288, 5.557], [4.916, 3.97, 7.68], [8.577, 1.16, 18.73], [6.735, 0.6, 10.959], [9.313, 2.744, 8.855], [3.421, 6.087, 12.97], [0.502, 9.185, 8.295], [7.545, 9.854, 16.691], [4.822, 4.171, 22.804], [2.345, 2.416, 24.561], [5.154, 5.921, 24.615], [10.404, 2.414, 24.616], [2.346, 5.918, 24.562], [6.186, 2.468, 20.709], [6.782, 6.469, 13.753], [3.712, 9.418, 23.088], [7.594, 9.419, 24.56], [6.299, 7.667, 24.19], [1.048, 4.163, 24.191], [4.822, 0.669, 22.804], [2.294, 7.668, 22.603], [1.047, 7.664, 24.19], [8.692, 5.931, 20.979], [8.738, 7.366, 18.83], [1.05, 0.664, 24.191], [8.962, 9.417, 23.088], [9.571, 4.572, 13.944], [6.204, 6.026, 20.395], [10.074, 0.665, 22.803], [4.722, 2.341, 19.343], [7.544, 7.664, 22.603], [6.942, 2.622, 17.005], [2.345, 9.416, 24.561], [8.613, 9.476, 20.905], [7.596, 5.919, 24.563], [8.719, 4.154, 19.102], [3.486, 9.441, 20.924], [7.275, 4.22, 20.485], [9.493, 8.046, 16.435], [5.972, 0.693, 18.901], [2.105, 7.74, 20.496], [2.094, 4.146, 20.521], [3.711, 5.92, 23.089], [6.297, 0.667, 24.191], [5.154, 9.417, 24.615], [7.592, 2.416, 24.56], [4.749, 9.486, 19.12], [9.988, 5.806, 19.408], [10.405, 5.915, 24.613], [2.294, 4.167, 22.605], [3.467, 4.081, 19.011], [8.961, 2.414, 23.089], [8.962, 5.915, 23.088], [5.152, 2.42, 24.616], [6.124, 9.386, 20.659], [3.484, 2.408, 20.945], [1.022, 9.373, 20.4], [10.072, 4.163, 22.804], [8.703, 2.367, 20.984], [3.712, 2.419, 23.088], [7.544, 0.666, 22.604], [0.939, 2.368, 20.861], [6.297, 4.168, 24.192], [10.034, 2.515, 19.454], [7.542, 4.168, 22.605], [5.922, 4.117, 18.739], [2.294, 0.669, 22.604], [10.073, 7.666, 22.801], [7.467, 7.819, 20.445], [4.851, 5.899, 17.045], [3.457, 5.812, 20.932], [7.367, 0.614, 20.462], [0.689, 4.152, 18.994], [4.823, 7.669, 22.802], [10.404, 9.414, 24.615], [2.047, 0.558, 20.47], [0.927, 5.967, 20.789], [4.59, 5.811, 19.184], [2.523, 7.212, 16.141], [0.852, 7.762, 16.858], [0.356, 5.896, 16.156], [6.434, 8.109, 18.542], [8.506, 7.423, 13.447], [1.8, 3.659, 14.771], [8.155, 1.079, 16.836], [1.866, 6.216, 13.49], [6.707, 1.88, 13.189], [3.938, 8.606, 14.321], [8.445, 2.114, 15.127], [0.716, 5.111, 14.536], [10.035, 0.934, 16.558], [1.356, 9.601, 16.943], [7.689, 9.868, 12.997], [4.583, 6.153, 14.133], [7.497, 5.811, 17.087], [6.231, 4.381, 16.695], [0.931, 7.222, 18.604], [7.703, 7.772, 17.115], [8.063, 3.164, 13.693], [6.98, 4.495, 14.921], [4.524, 8.986, 17.044], [8.292, 5.704, 10.389], [0.91, 1.117, 18.675], [6.449, 7.545, 15.537], [3.488, 0.662, 18.995], [4.372, 7.609, 15.886], [3.293, 2.374, 14.994]]}, "run_times": ["melt and quench of 2 cells with the learned potential PET-MAD, 64 runs (172 atoms): 2,169 to 5,211 s each on 4 vCPUs (AMD EPYC, Intel Xeon).", "r²SCAN relaxation, 128 runs (172 atoms): 123 to 933 s each on 16 vCPUs (AMD EPYC, Intel Xeon).", "HSE06 single point, 4 runs (172 atoms): 501 to 856 s each on 16 vCPUs (AMD EPYC, Intel Xeon)."]}